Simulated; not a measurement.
{"formula": "BaAgP", "space_group": "I4_1md", "property": "refractive index and optical absorption", "method": {"name": "r²SCAN+rVV10 by independent particles, moved to HSE06's gap, without excitons, local fields, phonons or spin–orbit coupling", "program": "dft", "known_error": "In our tests on 54 crystals with direct gaps over 1.2 eV, it missed the refractive index measured below the gap by 3% on average, while Abbe numbers were about a quarter too high, and absorption near the edge was often only half the measured."}, "notes": ["The onsets share the error of HSE06's gap. In our tests on 80 compounds of Cu or Ag, HSE06 missed the measured gap by 0.35 eV on average, and was usually too narrow."], "caution": "The crystal's structure or ground state is in some doubt; see the notes after the results.", "structure": {"cell": {"a": 4.468, "c": 15.429}, "sites": [["Ba", "4a", 0, 0, 0], ["Ag", "4a", 0, 0, 0.4154], ["P", "4a", 0, 0, 0.5829]], "relaxed_in": "r²SCAN+rVV10", "starting_structure": "a calculated one from the Alexandria database"}, "values": {"refractive_index_at_long_wavelengths": 3.3, "electronic_permittivity": 10.9, "refractive_index_at_589_nm": 4.11, "refractive_index_at_589_nm_by_polarisation": {"across c": 3.77, "along c": 4.73}, "birefringence_at_long_wavelengths": 0.276, "birefringence_at_589_nm": 0.964, "abbe_number": null, "onset_of_direct_absorption_at_1_per_μm_eV": 1.0, "onset_above_band_gap_eV": 0.16, "onset_of_direct_absorption_at_10_per_μm_eV": 1.85, "direct_absorption_at_589_nm_per_μm": 23, "efficiency_of_an_ideal_solar_cell_0.5_μm_thick_by_direct_absorption_percent": 23.8}, "ground_state": {"method": "r²SCAN+rVV10", "program": "dft", "energy_above_hull_meV_per_atom": 36, "magnetic_order": "none"}, "notes_on_the_results": {"notes": ["Every transition is moved up by 0.39 eV, which makes the least direct gap 0.84 eV, as in HSE06. That is also its band gap.", "The transition across r²SCAN+rVV10's least direct gap, at Γ, is allowed: its Kane energy 2|p|²/m is 1.59 eV, as a mean over polarisations (0.00 across c and 4.8 along c).", "Some polarisation reaches 1 per μm at 0.86 eV, and at 1.25 eV all of them do, a spread of 0.39 eV. By axis, it is first reached at 1.25 eV across c and 0.86 eV along c.", "Up to 8 eV, the mean ε₂, smoothed by 0.1 eV, has peaks of 14 at 2.6 eV and 11 at 4.3 eV.", "Light of 589 nm lies above the direct gap, so the index there is the real part of a complex one, which we haven't tested and which can change fast with the wavelength. The mean index doesn't rise from 656 nm to 486, where it is 4.20 and 3.79, so it has no Abbe number.", "Sunlight (AM1.5G) offers 52.5 mA/cm² above the band gap of 0.84 eV, of which a film 500 nm thick on a mirror, with no reflection at its front, absorbs 46.9. With only the radiative loss of a perfect absorber with that gap, a film's efficiency would be 23.8%.", "The remaining notes are on the crystal's structure and ground state.", "The crystal lies 36 meV per atom above another structure of this formula, a measured one (COD 7209317) in space group P6_3/mmc.", "In r²SCAN+rVV10, a gap as narrow as this crystal's is often half the real one, or less."]}, "run_times": {"this_property": ["HSE06 single point with band energies (6 atoms, 147 k-points, bands at 5 k-points): 18 s on 16 vCPUs (AMD EPYC).", "r²SCAN+rVV10 single point with independent-particle optics (6 atoms, 243 k-points, 73 bands, k·p interpolation between the k-points): 30 s on 4 vCPUs (AMD EPYC).", "r²SCAN+rVV10 single point with independent-particle optics (6 atoms, 243 k-points, 1 k-point for the optics, 19 empty bands): 20 s on 4 vCPUs (AMD EPYC).", "Together these used 8.1 vCPU-minutes."]}}